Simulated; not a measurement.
{"material": "amorphous SiO₂/largely crystalline HfO₂ with an oxide layer of 50% Ac and 50% Zr", "family": "dipole layers between amorphous silica and largely crystalline hafnia", "design": {"dopant": "Zr", "codopant": "Ac", "share": 50}, "added_cations_1e14_per_cm2": {"Ac": 3.63, "Zr": 3.63}, "method": "Learned potentials made this structure. NEP89 quenched the two films, and PET-MAD relaxed them, and then, with every mass set to 25 u, melted the middle of the stack at 5000 K, held it at 3200 K for 4.5 ps, cooled it to 1400 K in 9 ps and then to 100 K, and relaxed it. r²SCAN at 500 eV (PAW, Γ point, dipole correction) then relaxed it for up to 12 steps, towards 0.12 eV/Å. Atoms tagged 0 stayed where the potentials put them, and those tagged 2 moved as one body. The undoped stacks' and crystalline oxides' values were calculated beforehand in the DFT code, with the same PAW files. A threshold shift is the vacuum step of a blank, which is the same stack with a layer of HfO₂, less this stack's.", "check_against_measurements": "This method missed its check: for six elements, differences between mean shifts were 0.32 V off, where 0.25 was allowed and predicting no change gives 0.44. That supports a large change's direction, and not its size. The other quantities are unchecked. No measured shift was compared for Ac. No measured shift was compared for Zr.", "limits": "There is no silicon channel, gate metal or fixed charge, and the layer was put at the interface by hand. The potentials have no explicit long-range electrostatics. PET-MAD's energies favour large dipoles more than r²SCAN's do, so it probably exaggerates differences between layers. The slab's free faces can set its gap. The melt's height is fixed by an assumed volume for each oxide, which the added thickness mostly repeats.", "note": "This is one small glass. Its step scatters from glass to glass by 0.6 to 1.2 V, depending on the layer, so only the mean of many is a prediction. A state's shares are as the DFT code divides it among the atoms, and another division would give other shares.", "zero_of_the_shifts": "The blank only adds HfO₂ to HfO₂, which should shift nothing, yet its vacuum step lies 0.26 ± 0.05 V from that of the stack with no layer, for an unknown cause. So the zero of these shifts is unsure by about that much, and those from the blank were mostly more negative than the measured ones.", "threshold_shift_of_all_cells_V": {"mean": -0.488, "standard_error": 0.071, "cells": 126, "mean_from_the_stack_with_no_layer": -0.225}, "r2SCAN": {"vacuum_step_hafnia_less_silica_eV": -0.346, "slab_gap_eV": 4.186, "highest_filled_state_shares": {"O": 0.95, "Si": 0.0, "Hf": 0.04, "Ac": 0.01, "Zr": 0.0}, "lowest_empty_state_shares": {"O": 0.56, "Si": 0.11, "Hf": 0.02, "Ac": 0.05, "Zr": 0.26}, "threshold_shift_V": -1.331, "largest_force_left_eV_per_angstrom": 0.045, "dopants": {"Ac": {"effective_coordination_number": 5.67, "oxygen_bond_angstrom": 2.538, "share_of_its_oxygens_on_Si": 0.44, "share_of_its_oxygens_on_Hf": 0.68}, "Zr": {"effective_coordination_number": 4.43, "oxygen_bond_angstrom": 2.038, "share_of_its_oxygens_on_Si": 0.53, "share_of_its_oxygens_on_Hf": 0.41}}, "Si_O_Si_bridges": 39, "oxygens_on_one_Si": 18, "O_O_bonds": 0}, "structure_from_the_learned_potentials": {"cell_angstrom": [10.5, 10.5, 30.0], "elements": "O O O O Si O O Si Si Si O O Si O O O O Si Si O O O O O Si Si O Si O O O O O Si Si Si O Si Si Si Si O O O O O O Si O O O O O O O O O O Si Si Si O O Si O O Si O O O Si O O O Hf O O Hf O O O Hf O O Hf O Hf Hf O O O O Hf Hf Hf O O O Hf Hf O O O O O O O Hf Hf Hf Hf O O Hf Hf O O O O Hf O O Hf Hf O Hf O Hf O O O Hf O O O O O O Hf O O O O O Ac O Ac Zr O Ac O O O O Zr O O Zr Ac O O O O O O Zr", "tags": "0100101111100111011011101001101010000000011100100110101000010000011011102121121212222122211211122112222222111111122211111211211212121212222212111111111111111111111111", "positions_angstrom": [[6.782, 2.084, 7.622], [9.377, 7.999, 10.728], [2.41, 1.189, 8.42], [6.141, 0.869, 5.383], [10.04, 5.495, 12.748], [6.708, 7.78, 6.651], [4.64, 8.332, 11.516], [10.35, 1.901, 11.079], [9.964, 4.852, 9.874], [10.291, 8.265, 12.042], [5.577, 6.123, 12.597], [4.824, 8.987, 5.504], [7.979, 6.825, 7.069], [5.461, 2.973, 11.849], [4.753, 5.982, 10.122], [0.168, 5.523, 11.206], [10.348, 5.186, 8.304], [2.411, 0.524, 9.857], [8.289, 7.12, 9.93], [9.706, 1.882, 8.025], [1.243, 1.172, 10.764], [3.088, 9.495, 17.279], [8.467, 5.501, 10.034], [5.014, 4.557, 7.82], [4.802, 2.208, 10.599], [10.426, 5.354, 6.689], [1.465, 5.712, 6.237], [4.651, 1.264, 14.627], [2.175, 9.463, 9.453], [2.702, 5.34, 8.515], [10.107, 3.281, 10.267], [10.083, 3.88, 6.133], [10.121, 1.896, 12.653], [9.359, 0.531, 8.859], [7.016, 2.098, 6.01], [4.957, 0.007, 6.111], [5.346, 5.989, 5.561], [6.513, 0.741, 8.479], [1.21, 9.049, 8.143], [5.143, 7.518, 6.171], [9.977, 2.309, 6.478], [6.858, 7.485, 10.574], [8.553, 4.777, 12.999], [5.038, 2.844, 14.644], [9.336, 6.486, 6.194], [7.905, 10.429, 8.498], [3.718, 0.947, 10.738], [2.366, 6.455, 7.388], [0.948, 1.643, 6.144], [1.323, 8.483, 11.814], [6.058, 1.306, 9.949], [7.331, 5.355, 7.258], [10.017, 7.071, 13.178], [8.602, 1.874, 5.67], [4.028, 3.397, 9.804], [1.222, 7.476, 7.933], [6.362, 3.542, 5.609], [3.753, 7.246, 7.034], [2.174, 0.802, 6.824], [5.419, 7.009, 11.184], [5.979, 4.816, 6.539], [10.334, 9.829, 8.418], [5.356, 10.391, 7.708], [4.13, 4.898, 9.136], [1.809, 9.721, 6.795], [0.398, 4.533, 13.707], [5.53, 6.89, 14.138], [3.577, 0.885, 6.003], [9.227, 0.873, 10.443], [6.434, 8.233, 14.086], [10.149, 3.816, 17.18], [8.545, 7.534, 8.389], [7.622, 5.616, 22.791], [5.523, 7.798, 16.725], [2.37, 6.736, 23.087], [2.414, 6.752, 21.046], [2.514, 4.074, 19.764], [9.372, 1.484, 23.089], [7.477, 2.122, 18.874], [7.62, 8.143, 22.599], [3.812, 5.514, 16.867], [4.12, 4.152, 24.187], [4.112, 2.895, 22.604], [5.87, 8.108, 24.55], [2.37, 1.487, 23.089], [1.421, 7.015, 17.013], [5.872, 6.734, 23.082], [4.12, 9.401, 24.185], [2.373, 5.302, 24.617], [10.2, 3.018, 18.61], [9.624, 2.814, 16.013], [0.617, 8.142, 22.601], [3.393, 7.568, 16.592], [1.891, 0.155, 16.216], [4.129, 3.021, 20.415], [5.874, 5.3, 24.611], [0.618, 2.893, 22.606], [7.86, 7.047, 18.625], [9.804, 6.983, 17.719], [5.871, 1.485, 23.087], [9.371, 2.857, 24.559], [2.368, 8.109, 24.557], [5.87, 0.049, 24.614], [2.372, 0.051, 24.615], [4.12, 0.37, 22.795], [7.62, 2.892, 22.603], [4.381, 1.714, 18.874], [0.709, 7.716, 20.456], [7.656, 7.98, 20.402], [2.888, 0.296, 19.324], [6.182, 0.549, 19.204], [7.584, 9.91, 20.163], [9.463, 1.896, 20.895], [0.62, 9.398, 24.186], [7.621, 9.397, 24.184], [9.371, 0.047, 24.616], [10.363, 0.104, 16.18], [9.015, 4.491, 20.635], [5.852, 7.163, 20.857], [7.473, 3.208, 20.52], [10.171, 8.619, 18.937], [7.621, 0.368, 22.797], [3.981, 7.952, 20.428], [2.238, 5.355, 18.159], [9.37, 8.106, 24.553], [6.653, 9.347, 15.988], [5.777, 4.199, 19.913], [7.622, 4.151, 24.184], [4.694, 9.702, 19.682], [9.37, 5.3, 24.613], [1.18, 4.23, 16.933], [0.621, 4.149, 24.19], [2.567, 1.575, 20.873], [5.87, 2.86, 24.555], [7.565, 2.469, 13.684], [0.621, 0.366, 22.796], [0.623, 5.615, 22.797], [2.369, 2.859, 24.561], [9.373, 6.734, 23.084], [4.112, 8.145, 22.601], [5.912, 1.739, 20.991], [4.12, 5.618, 22.796], [3.628, 7.068, 18.701], [7.217, 10.232, 17.648], [6.177, 5.609, 17.542], [9.356, 7.161, 21.058], [3.121, 9.329, 12.974], [9.863, 9.17, 14.904], [3.026, 1.044, 14.808], [7.312, 0.046, 12.574], [1.502, 9.116, 14.906], [9.125, 5.091, 17.219], [5.343, 0.313, 15.748], [5.063, 0.534, 13.223], [6.229, 3.911, 13.458], [3.993, 7.378, 14.527], [8.063, 10.218, 14.779], [9.464, 3.14, 14.058], [9.486, 0.545, 18.504], [2.166, 9.181, 20.263], [0.536, 6.021, 19.247], [1.489, 0.914, 18.085], [6.11, 5.547, 14.908], [8.934, 7.97, 16.164], [9.593, 9.504, 12.836], [0.16, 3.535, 20.522]]}, "structure_after_r2SCAN": {"cell_angstrom": [10.5, 10.5, 30.0], "elements": "O O O O Si O O Si Si Si O O Si O O O O Si Si O O O O O Si Si O Si O O O O O Si Si Si O Si Si Si Si O O O O O O Si O O O O O O O O O O Si Si Si O O Si O O Si O O O Si O O O Hf O O Hf O O O Hf O O Hf O Hf Hf O O O O Hf Hf Hf O O O Hf Hf O O O O O O O Hf Hf Hf Hf O O Hf Hf O O O O Hf O O Hf Hf O Hf O Hf O O O Hf O O O O O O Hf O O O O O Ac O Ac Zr O Ac O O O O Zr O O Zr Ac O O O O O O Zr", "tags": "0100101111100111011011101001101010000000011100100110101000010000011011102121121212222122211211122112222222111111122211111211211212121212222212111111111111111111111111", "positions_angstrom": [[6.782, 2.084, 7.622], [9.416, 7.988, 10.736], [2.41, 1.189, 8.42], [6.141, 0.869, 5.383], [10.104, 5.48, 12.745], [6.708, 7.78, 6.651], [4.705, 8.336, 11.487], [10.385, 1.887, 11.077], [10.0, 4.834, 9.882], [10.383, 8.243, 12.028], [5.675, 6.138, 12.574], [4.824, 8.987, 5.504], [7.979, 6.825, 7.069], [5.501, 2.977, 11.846], [4.761, 5.985, 10.11], [0.224, 5.504, 11.194], [10.348, 5.186, 8.304], [2.434, 0.505, 9.85], [8.335, 7.103, 9.936], [9.706, 1.882, 8.025], [1.25, 1.123, 10.743], [3.273, 9.477, 17.3], [8.506, 5.483, 10.035], [5.014, 4.557, 7.82], [4.816, 2.213, 10.614], [10.426, 5.354, 6.689], [1.465, 5.712, 6.237], [4.768, 1.245, 14.627], [2.204, 9.451, 9.42], [2.702, 5.34, 8.515], [10.17, 3.263, 10.249], [10.083, 3.88, 6.133], [10.188, 1.89, 12.651], [9.359, 0.531, 8.859], [7.016, 2.098, 6.01], [4.957, 0.007, 6.111], [5.346, 5.989, 5.561], [6.513, 0.741, 8.479], [1.21, 9.049, 8.143], [5.143, 7.518, 6.171], [9.977, 2.309, 6.478], [6.89, 7.459, 10.526], [8.63, 4.754, 12.982], [5.171, 2.823, 14.661], [9.336, 6.486, 6.194], [7.905, 10.429, 8.498], [3.728, 0.952, 10.733], [2.366, 6.455, 7.388], [0.948, 1.643, 6.144], [1.414, 8.407, 11.76], [6.055, 1.315, 9.931], [7.331, 5.355, 7.258], [10.082, 7.056, 13.162], [8.602, 1.874, 5.67], [4.037, 3.399, 9.804], [1.222, 7.476, 7.933], [6.362, 3.542, 5.609], [3.753, 7.246, 7.034], [2.174, 0.802, 6.824], [5.462, 7.001, 11.165], [5.979, 4.816, 6.539], [10.334, 9.829, 8.418], [5.356, 10.391, 7.708], [4.13, 4.898, 9.136], [1.809, 9.721, 6.795], [0.468, 4.526, 13.708], [5.691, 6.89, 14.121], [3.577, 0.885, 6.003], [9.235, 0.884, 10.439], [6.605, 8.227, 14.077], [10.37, 3.82, 17.196], [8.545, 7.534, 8.389], [7.834, 5.644, 22.828], [5.709, 7.783, 16.732], [2.582, 6.763, 23.124], [2.625, 6.762, 21.088], [2.704, 4.059, 19.808], [9.584, 1.512, 23.125], [7.672, 2.12, 18.912], [7.832, 8.17, 22.635], [3.999, 5.521, 16.896], [4.332, 4.18, 24.224], [4.324, 2.923, 22.641], [6.082, 8.136, 24.587], [2.582, 1.514, 23.126], [1.609, 6.989, 17.046], [6.084, 6.762, 23.119], [4.331, 9.429, 24.222], [2.585, 5.329, 24.654], [10.391, 3.041, 18.638], [9.797, 2.825, 16.041], [0.829, 8.17, 22.638], [3.58, 7.555, 16.6], [2.046, 0.125, 16.258], [4.326, 3.012, 20.451], [6.085, 5.328, 24.648], [0.83, 2.92, 22.643], [8.088, 7.054, 18.667], [10.022, 6.999, 17.744], [6.083, 1.512, 23.124], [9.583, 2.884, 24.596], [2.58, 8.136, 24.594], [6.082, 0.076, 24.651], [2.583, 0.078, 24.652], [4.332, 0.397, 22.832], [7.832, 2.92, 22.64], [4.583, 1.709, 18.908], [0.924, 7.73, 20.482], [7.862, 7.975, 20.436], [3.091, 0.287, 19.34], [6.373, 0.543, 19.241], [7.791, 9.903, 20.172], [9.663, 1.925, 20.933], [0.832, 9.425, 24.223], [7.833, 9.424, 24.221], [9.583, 0.075, 24.652], [10.524, 0.113, 16.188], [9.215, 4.507, 20.671], [6.06, 7.17, 20.896], [7.686, 3.203, 20.556], [10.422, 8.63, 18.953], [7.833, 0.395, 22.834], [4.189, 7.947, 20.45], [2.446, 5.349, 18.199], [9.582, 8.133, 24.59], [6.822, 9.342, 16.013], [5.976, 4.185, 19.957], [7.834, 4.178, 24.22], [4.893, 9.688, 19.684], [9.582, 5.327, 24.65], [1.411, 4.201, 16.97], [0.833, 4.177, 24.227], [2.8, 1.559, 20.916], [6.082, 2.888, 24.592], [7.666, 2.467, 13.681], [0.833, 0.394, 22.833], [0.835, 5.642, 22.834], [2.581, 2.887, 24.597], [9.585, 6.761, 23.121], [4.324, 8.172, 22.638], [6.12, 1.739, 21.031], [4.332, 5.646, 22.833], [3.809, 7.066, 18.733], [7.36, 10.246, 17.659], [6.384, 5.603, 17.576], [9.571, 7.195, 21.098], [3.202, 9.305, 12.99], [10.018, 9.18, 14.915], [3.152, 1.042, 14.862], [7.422, 0.023, 12.623], [1.653, 9.079, 14.949], [9.369, 5.111, 17.218], [5.508, 0.281, 15.707], [5.124, 0.541, 13.198], [6.318, 3.9, 13.459], [4.165, 7.374, 14.536], [8.226, 10.209, 14.805], [9.563, 3.125, 14.088], [9.665, 0.571, 18.527], [2.389, 9.192, 20.322], [0.75, 6.024, 19.296], [1.689, 0.912, 18.112], [6.27, 5.541, 14.875], [9.134, 7.967, 16.19], [9.753, 9.508, 12.831], [0.37, 3.564, 20.545]]}, "run_times": ["melt and quench of 2 cells with the learned potential PET-MAD, 64 runs (166 atoms): 3,029 to 5,940 s each on 4 vCPUs (AMD EPYC, Intel Xeon).", "r²SCAN relaxation, 128 runs (166 atoms): 300 to 3,095 s each on 16 vCPUs (AMD EPYC, Intel Xeon).", "HSE06 single point, 4 runs (166 atoms): 790 to 1,558 s each on 16 vCPUs (AMD EPYC, Intel Xeon)."]}